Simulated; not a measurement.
{"formula": "C8H20Cl5Hg2N", "space_group": "P-1", "property": "relaxed structure and formation energy", "method": {"name": "r²SCAN+rVV10", "program": "dft", "known_error": "On molecular and organic crystals with hydrogen in our tests, none with a Hubbard U, it put 14 formation energies 0.1 eV per atom below their measured enthalpies, and made volumes 5% too small, on average. Its competing phases and elements may have used any of our builds. Put on one zero, their energies agreed within 0.13 meV per atom in nine of ten, but about one magnetic run in fifty ended in another state."}, "notes": ["The values with spin–orbit coupling rest on a further run, with no atom moved. All the others leave it out.", "The hull is built from a list of measured and predicted phases of these elements, in the same method. Most of those were relaxed by a learned potential and then loosely by DFT, which in a few left the potential's cell as it was.", "The formation energy leaves out zero-point energy, which matters with so much hydrogen.", "The cohesive energy is relative to free atoms, and not to free molecules.", "An organic compound can lie far above the hull and still keep, since its bonds change only over high barriers.", "The groups are judged by their atoms' distances, and leave out bonds to metals.", "A label such as H1 counts that element's sites, in the structure's order.", "Our list of phases has no other structure of this formula, so none was compared.", "In a crystal of molecules, the gap in r²SCAN+rVV10 was typically 35 to 45% narrower than by G₀W₀ in our tests."], "structure": {"cell": {"a": 8.16, "b": 10.227, "c": 10.791, "alpha": 106.18, "beta": 96.72, "gamma": 108.11}, "sites": [["N", "2i", 0.2032, 0.3978, 0.203], ["H", "2i", 0.0221, 0.0396, 0.1912], ["H", "2i", -0.0044, 0.1067, 0.0595], ["H", "2i", 0.058, 0.6458, 0.6443], ["H", "2i", 0.0634, 0.6569, 0.8836], ["H", "2i", 0.0646, 0.5324, 0.1749], ["H", "2i", 0.0594, 0.5459, 0.4066], ["H", "2i", 0.1041, 0.8489, 0.8055], ["H", "2i", 0.1543, 0.5311, 0.6929], ["H", "2i", 0.1276, 0.279, 0.0001], ["H", "2i", 0.1876, 0.2948, 0.3471], ["H", "2i", 0.1827, 0.5441, 0.0181], ["H", "2i", 0.2978, 0.2352, 0.2241], ["H", "2i", 0.2933, 0.455, 0.9138], ["H", "2i", 0.3064, 0.5413, 0.3974], ["H", "2i", 0.353, 0.3289, 0.0705], ["H", "2i", 0.3576, 0.6217, 0.2757], ["H", "2i", 0.4112, 0.5839, 0.0714], ["H", "2i", 0.3771, 0.3879, 0.6063], ["H", "2i", 0.4245, 0.5083, 0.7686], ["H", "2i", 0.4722, 0.5787, 0.6394], ["Hg", "2i", 0.241, 0.9966, 0.4811], ["Hg", "2i", 0.464, 0.9476, 0.1572], ["C", "2i", 0.0304, 0.5494, 0.6746], ["C", "2i", 0.0135, 0.134, 0.1665], ["C", "2i", 0.0352, 0.432, 0.1986], ["C", "2i", 0.1815, 0.2623, 0.241], ["C", "2i", 0.2437, 0.3685, 0.0664], ["C", "2i", 0.2854, 0.497, 0.0167], ["C", "2i", 0.3506, 0.5266, 0.3049], ["C", "2i", 0.4717, 0.4903, 0.6773], ["Cl", "2i", 0.0139, 0.1838, 0.5064], ["Cl", "2i", 0.1676, 0.8219, 0.1875], ["Cl", "2i", 0.3244, 0.1551, 0.7612], ["Cl", "2i", 0.4298, 0.8172, 0.8867], ["Cl", "2i", 0.4966, 0.1541, 0.4408]], "relaxed_in": "r²SCAN+rVV10", "before_relaxation": {"source": "a measured one from the Crystallography Open Database", "space_group": "P-1", "cell": {"a": 8.341, "b": 10.504, "c": 11.039, "alpha": 105.54, "beta": 96.47, "gamma": 109.18}, "sites": [["N", "2i", 0.2097, 0.3993, 0.2043], ["H", "2i", 0.0263, 0.0606, 0.1997], ["H", "2i", 0.0381, 0.1124, 0.0792], ["H", "2i", 0.0448, 0.6361, 0.655], ["H", "2i", 0.0465, 0.645, 0.8685], ["H", "2i", 0.0659, 0.5183, 0.1779], ["H", "2i", 0.0675, 0.5276, 0.3914], ["H", "2i", 0.0729, 0.8419, 0.8245], ["H", "2i", 0.1241, 0.5303, 0.6884], ["H", "2i", 0.147, 0.2869, 0.0122], ["H", "2i", 0.1795, 0.2917, 0.3356], ["H", "2i", 0.1817, 0.5179, 0.0116], ["H", "2i", 0.2907, 0.2456, 0.24], ["H", "2i", 0.3027, 0.462, 0.9315], ["H", "2i", 0.3245, 0.5463, 0.3825], ["H", "2i", 0.3459, 0.3397, 0.072], ["H", "2i", 0.3681, 0.6093, 0.2716], ["H", "2i", 0.381, 0.5708, 0.0715], ["H", "2i", 0.3847, 0.3999, 0.6202], ["H", "2i", 0.4334, 0.5018, 0.7628], ["H", "2i", 0.4771, 0.5649, 0.6516], ["Hg", "2i", 0.2419, 0.9932, 0.4835], ["Hg", "2i", 0.4602, 0.9478, 0.1539], ["C", "2i", 0.0201, 0.5501, 0.6768], ["C", "2i", 0.0305, 0.1381, 0.168], ["C", "2i", 0.0448, 0.4317, 0.2], ["C", "2i", 0.1875, 0.2683, 0.2459], ["C", "2i", 0.246, 0.3676, 0.0704], ["C", "2i", 0.2811, 0.491, 0.0162], ["C", "2i", 0.3565, 0.5273, 0.2996], ["C", "2i", 0.4689, 0.486, 0.6821], ["Cl", "2i", 0.011, 0.1833, 0.5142], ["Cl", "2i", 0.1728, 0.8227, 0.1791], ["Cl", "2i", 0.3282, 0.1405, 0.7629], ["Cl", "2i", 0.4344, 0.8238, 0.8865], ["Cl", "2i", 0.4854, 0.1513, 0.4452]]}}, "values": {"formation_energy_eV_per_atom": -0.342, "energy_above_hull_meV_per_atom": 59, "cohesive_energy_eV_per_atom": 3.71, "band_gap_eV": 3.51, "gap_is_direct": true, "least_direct_gap_eV": 3.51, "density_g_per_cm3": 2.94, "volume_Å3_per_atom": 11.13, "magnetic_order": "none", "formation_energy_with_spin_orbit_eV_per_atom": -0.341, "band_gap_with_spin_orbit_eV": 3.48, "least_direct_gap_with_spin_orbit_eV": 3.48, "covalent_groups_of_non_metals_per_formula_unit": {"C8H20N": 1}, "dimensions_of_bonding": 0, "is_polar": false, "nearest_neighbours_Å": {"H–C": 1.09, "N–C": 1.51, "Hg–Cl": 2.36}, "neighbours": {"N": "4 C (1 at 1.51 and 3 at 1.52 Å)", "H1, H2, H3, H4, H5, H6, H7, H8, H9, H10, H11, H12, H13, H14, H15, H16, H17, H18, H19 and H20": "1 C at 1.09 Å", "Hg1": "6 Cl (2 at 2.36 to 2.38 and 4 at 2.89 to 3.17 Å, the nearest two 172° apart)", "Hg2": "5 Cl (3 at 2.47 to 2.49 and 2 at 2.79 to 3.12 Å)", "C1, C2, C6 and C8": "3 H at 1.09 Å and 1 C at 1.51 Å", "C3, C4, C5 and C7": "2 H at 1.09 Å (108 to 109° apart), 1 C at 1.51 Å and 1 N at 1.51 to 1.52 Å (C–C–N 115°)", "Cl1, Cl2, Cl3 and Cl4": "2 Hg (1 at 2.36 to 2.49 and 1 at 2.79 to 3.05 Å) (95 to 100° apart)", "Cl5": "3 Hg (1 at 2.38, 1 at 3.12 and 1 at 3.17 Å)"}, "shortest_distances_of_other_pairs_Å": {"Hg–Hg": 3.89}, "lowest_mixture_of_other_formulas": [{"formula": "CH4", "space_group": "I-43m", "share_of_atoms": 0.556, "formation_energy_eV_per_atom": -0.258, "structure_is_from": "the Materials Project"}, {"formula": "HgCl2", "space_group": "Pnma", "share_of_atoms": 0.167, "formation_energy_eV_per_atom": -0.845, "structure_is_from": "the Materials Project"}, {"formula": "NH4Cl", "space_group": "P-43m", "share_of_atoms": 0.167, "formation_energy_eV_per_atom": -0.706, "structure_is_from": "the Materials Project"}, {"formula": "C", "share_of_atoms": 0.111}], "energy_above_that_mixture_meV_per_atom": 59}, "measured": ["Measured at an unlisted temperature: a = 8.341 Å, b = 10.504 Å, c = 11.039 Å, α = 105.54°, β = 96.47° and γ = 109.18° (Nockemann and Meyer, Acta Crystallographica E, 2002; COD 2201299). The relaxed volume is 6.7% smaller. In the measured cell, the relaxed fractional coordinates put every atom but H within 0.18 Å of its measured place, and every H within 0.38 Å. A measured place of H is often rough, above all where it was found with X-rays, which hardly see H and put it too near the atom that it is bonded to. One Hg atom's 2 nearest Cl in the measured crystal lie at a mean of 2.32 Å, and in the relaxed one the same atoms lie at a mean of 2.37 Å. Either the calculation or the measurement may be at fault, since published coordinates are often much less sure than the cell."], "notes_on_the_results": {"notes": ["DFT reaches this structure both by itself and after a learned potential has taken the relaxation's first steps. No distortion of lower symmetry was looked for, except any that an order of spins or orbitals brings, so the crystal may be unstable against one.", "Its volume ends 7% smaller than in the measured structure from which it began. The calculation leaves out thermal and zero-point expansion.", "Through its 6 Cl, Hg1 shares edges with 4 Hg. Through its 5 Cl, Hg2 shares edges with 3 Hg. That count leaves out N and C.", "The strongest bonds, judged by their lengths, form separate C₈H₂₀N and Hg₄Cl₁₀ groups, and the shortest contact between those is H–H at 2.10 Å. That joins two of one kind of part, and not parts of different kinds. Between atoms other than H it is Hg–Cl at 3.03 Å.", "The formation energy is relative to N₂ molecules, H₂ molecules, solid Hg, graphite and Cl₂ molecules.", "No moments survive from a start with parallel spins.", "The band gap is direct, at Γ. The valence bands are as high at the zone-boundary point k = (0, 0.5, 0), to within 0.01 eV. Here k is in the reciprocal axes of the conventional cell."]}, "run_times": {"relaxation_and_ground_state": ["The learned potential PET-MAD, first guess at the structure, which DFT may not use (72 atoms): 50 s on 4 vCPUs (AMD EPYC).", "r²SCAN+rVV10 single point, 3 runs (72 atoms, 12 k-points): from 13 s to 30 s (spin-polarised) on 16 vCPUs (Intel Xeon), summing to 64 s.", "r²SCAN+rVV10 relaxation, 3 runs (72 atoms): from 20 s (12 k-points, 8 steps) to 77 s (60 k-points, 2 steps) on 16 vCPUs (Intel Xeon), summing to 2.3 min.", "r²SCAN+rVV10 single point with band energies, 2 runs (72 atoms, 18 k-points): 24 s (bands at 14 k-points) and 36 s (bands at 68 k-points) on 16 vCPUs (Intel Xeon).", "r²SCAN+rVV10+SOC single point with band energies (72 atoms, 12 k-points, bands at 14 k-points): 55 s on 16 vCPUs (Intel Xeon).", "Together these used 88 vCPU-minutes."]}}